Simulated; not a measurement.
{"formula": "LaGaSb2", "space_group": "C222_1", "property": "band gap", "method": {"name": "HSE06, without phonons or spin–orbit coupling, but for the values that name the coupling", "program": "dft", "known_error": "In our tests HSE06 closed several narrow gaps, of up to 0.3 eV, and an optical one of 0.75 eV. A zero can also be false where the real crystal has a lower symmetry."}, "structure": {"cell": {"a": 4.353, "b": 23.051, "c": 4.392}, "sites": [["La", "4b", 0, 0.1368, 0.25], ["Ga", "4a", 0.1496, 0, 0], ["Sb", "4b", 0, 0.413, 0.25], ["Sb", "4b", 0, 0.7504, 0.25]], "relaxed_in": "r²SCAN+rVV10", "starting_structure": "a calculated one from the Materials Project"}, "values": {"band_gap_eV": 0.0, "band_gap_with_spin_orbit_eV": 0.0}, "ground_state": {"method": "r²SCAN+rVV10", "program": "dft", "energy_above_hull_meV_per_atom": 35, "band_gap_eV": 0.0, "band_gap_with_spin_orbit_eV": 0.0, "magnetic_order": "none"}, "notes_on_the_results": {"notes": ["The valence and conduction bands overlap, by at least 0.53 eV.", "When HSE06 is made self-consistent with spin–orbit coupling, any gap is still under 0.05 eV."]}, "run_times": {"this_property": ["HSE06 single point with band energies (8 atoms, 72 k-points, bands at 12 k-points): 2.6 min on 16 vCPUs (AMD EPYC).", "HSE06+SOC single point with band energies (8 atoms, 72 k-points, bands at 2 k-points): 2.8 min on 32 vCPUs (AMD EPYC).", "Together these used 2.2 vCPU-hours."]}}